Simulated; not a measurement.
{"formula": "TaFeIrAl", "space_group": "F-43m", "property": "Mössbauer parameters", "of": {"nucleus": "193Ir"}, "method": {"name": "r²SCAN", "program": "dft", "known_error": "These runs use the DFT code's usual PAW data, as the ground state did."}, "notes": ["The hyperfine field rests on the calculated magnetic order, leaves out its orbital and dipolar parts, which can be as large, and isn't given as a value. It has hardly been tested at this nucleus, and may be several times off.", "Spin–orbit coupling is left out, which can move the gradients at and beside Ta and Ir. In our tests it moved some heavy elements' by next to nothing, and Bi's in Bi₂Se₃ by over half.", "The gradients are those of the magnetic state, whose order, uneven filling of the orbitals or slight distortion can give a site a gradient or an asymmetry that the structure's symmetry forbids.", "The remaining notes are on the crystal's structure and ground state.", "r²SCAN can give a metal moments that are too large, or that the real one lacks, and can choose the wrong order."], "caution": "The crystal's structure or ground state is in some doubt; see the notes after the results.", "values": {"sites": {"Ir": {"isomer_shift_mm_per_s": 1.24, "quadrupole_splitting_mm_per_s": -0.19, "Vzz_1e21_V_per_m2": -1.25, "asymmetry": 0, "Vzz_axis": "along ⟨100⟩", "contact_hyperfine_field_T": null}}}, "structure": {"cell": {"a": 6.111}, "sites": [["Ta", "4a", 0, 0, 0], ["Fe", "4c", 0.25, 0.25, 0.25], ["Ir", "4d", 0.75, 0.75, 0.75], ["Al", "4b", 0.5, 0.5, 0.5]], "relaxed_in": "r²SCAN", "starting_structure": "a calculated one from the Open Quantum Materials Database"}, "ground_state": {"method": "r²SCAN", "program": "dft", "energy_above_hull_meV_per_atom": 0, "magnetic_order": "antiferromagnetic"}, "notes_on_the_results": {"notes": ["The parameters are for atoms at rest. Velocities are for the γ ray of 73 keV. The splitting has the sign of eQVzz, for the ground level's tabulated quadrupole moment Q of +751 mb (Stone, IAEA, INDC(NDS)-0833, 2021).", "At Ir the calculation gives a contact hyperfine field of size 9.9 T.", "By Löwdin's projections in the DFT code, Ir's d orbitals hold 7.99 electrons, and dxy + dx²−y² − (dxz + dyz)/2 − dz² is −0.01, with z along the axis of Vzz. These counts move charge from anions to cations, so they compare only between sites with like neighbours, and to about 0.03 electron. A positive imbalance makes Vzz more positive, but uneven p orbitals, which aren't counted, often outweigh it.", "The isomer shift is against Ir metal, from the density at the nucleus by a straight line that is fitted to the measured shifts of 7 sites. So few sites make the known error itself unsure, and five of them are complex ions, which we calculated in salts of our own choice.", "The structure's symmetry would allow no gradient at Ir, but the magnetic order, or a distortion too slight to be shown, breaks that symmetry.", "The remaining notes are on the crystal's structure and ground state.", "In its magnetic order, a distortion strains the crystal by up to 0.4%, which is averaged out in the structure that is given."]}, "run_times": {"this_property": ["r²SCAN single point with electric field gradients (8 atoms, 3,528 k-points, spin-polarised): 2.4 min on 16 vCPUs (Intel Xeon).", "r²SCAN single point with electric field gradients on a coarser k-mesh as a check (8 atoms, 1,694 k-points, spin-polarised): 5.4 min on 4 vCPUs (Intel Xeon).", "r²SCAN single point (8 atoms, 768 k-points, spin-polarised): 88 s on 4 vCPUs (AMD EPYC).", "Together these used 66 vCPU-minutes."]}}